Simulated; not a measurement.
{"subject": "GaSb with Sn on 3.12% of the Sb sites (5.5×10²⁰ cm⁻³)", "series": ["Dopants on 3.12% of the Sb sites of GaSb (5.5×10²⁰ cm⁻³)", "Sn on Sb in GaSb"], "host": {"name": "GaSb", "space_group": "F-43m", "conventional_vectors_ang": {"a": [0.0, 0.0, -6.105], "b": [0.0, 6.105, 0.0], "c": [6.105, 0.0, 0.0]}, "about": "Its lattice was relaxed beforehand in our DFT code, with r²SCAN+rVV10.", "conduction_edge_at": "Γ", "valence_edge_at": "Γ"}, "cell": {"about": "One neutral dopant in a periodic cell with the undoped lattice, so the dopants form an ordered array, all of them substitutional, with no pairs, clusters or compensating defects. It doesn't show whether so much can be dissolved, or how much of it would be active in a real sample. In particular, one neutral dopant can't form a negative DX centre by taking another's electron.", "formula": "Ga32Sb31Sn", "nearest_dopants_apart_ang": 12.2, "vectors_ang": [[12.209, 0.0, 0.0], [0.0, 12.209, 0.0], [0.0, 0.0, 12.209]]}, "structure": {"method": "r²SCAN in VASP 6.6.1 (our patched build), on a k-mesh of 3×3×3, through Γ, with our own optimiser. PBEsol first relaxed 6 starts with no symmetry in a cell of 64 atoms: the dopant on its site, with its neighbours moved out or in, with a bond broken in either of two ways, and shaken. r²SCAN then relaxed the lowest few there, each with the symmetry that it nearly had, and the best once more with no symmetry and a bond stretched. A form with less symmetry is taken only if it's lower by about 0.03 eV. In r²SCAN, a dopant whose valence differs from the replaced atom's began with a moment, and unless one is given lost it, or was lower without it. A hybrid's own relaxation, which wasn't run, might trap a carrier that this leaves free.", "site": "Sb site, beside 4 Ga", "point_group": "-43m", "keeps_the_site's_symmetry": true, "dopant's_move_ang": 0.0, "bonds_ang": ["Ga 2.596", "Ga 2.596", "Ga 2.596", "Ga 2.596"], "the_replaced_atom's_bonds_ang": ["Ga 2.643", "Ga 2.643", "Ga 2.643", "Ga 2.643"], "atoms_near_the_dopant_ang": ["Sn 0.000 0.000 0.000", "Ga -1.499 -1.499 -1.499", "Ga 1.499 1.499 -1.499", "Ga 1.499 -1.499 1.499", "Ga -1.499 1.499 1.499"]}, "lattice_strain": {"method": "r²SCAN in VASP 6.6.1 (our patched build): the doped cell's stress, less the undoped cell's and corrected for the plane waves' cutoff and the forces left on its atoms, over the host's stiffness. This is the strain that would free the cell, to first order, averaged over the dopant's orientations. It includes the free carriers' own effect. The bands below are at the undoped lattice, and the gap's further change is the undoped host's under this strain, in r²SCAN.", "known_error": "Against measured lattices, for 17 dopants in Si, Ge, diamond, GaAs, GaSb and two oxides, the median error in the strain over the dopants' density was 0.25 Å³, or 9%, with every sign right, which passed our check. In those oxides, Nb's in SrTiO₃ was 1% too large, and Sn's in In₂O₃ 37% too small. It has no layered host.", "mean_linear_strain_percent": -0.007, "linear_strain_over_the_dopants'_density_ang3": -0.12, "gap's_further_change_eV": 0.002}, "bands": {"method": "Each method is a self-consistent run in VASP 6.6.1 (our patched build) on the structure above, with a Gaussian smearing of 0.08 eV and no spin–orbit coupling. Our own script unfolds its orbitals by projecting them on the host's Bloch states. A doped cell's band edge is where most of the weight of the host's edge state has gone, so the dopant's own states may lie in the gap beyond it. Where the dopant splits degenerate states, an edge or valley is the mean of those that fold onto one k-point of the cell. Changes are from the same cell with no dopant, and an edge's own shift is against the mean potential at the cores of the host's atoms beyond the dopant's neighbours. A share on an atom is that of the weight within all the atoms' spheres. Carriers count as free where over half of their orbital (or 35%, if that gives a whole number of them) lies on the host's few states nearest the edge, or nearly all on its nearest dozen, and the edge itself holds some. Two filled orbitals that share one such state evenly count as one. The plane waves reach 430 eV, with the PAW files Ga_d_GW, Sb_GW and Sn_d. The undoped host's Fermi surface for that many carriers comes from fine k-meshes of its primitive cell, in the same method, at 0 K, and gives the rigid bands' values. The unfolded band's shift and slope at 4 pairs of k-points then give the values with the dopant, and those with the same carriers in a uniform background in its place. Those points lie away from the array's Bragg planes, on HSE06's surface for the nearest of 0.5, 1, 2 or 3 carriers in the cell. An ordered array also slows an orbital just by mixing in the host's states that it folds nearby, as a random alloy wouldn't. So the slope is divided by that which the same mixture of up to 14 of the nearest would have in the rigid bands. The Fermi level and the edges keep the array's repulsion between those states, except among nearly level ones, whose mean is taken. The optical mass is ne²/ε₀ωp², with ωp unscreened, so a measured plasma edge lies lower by about √ε∞. It has no enhancement by phonons. None of these functionals has the carriers' dynamical screening, which narrows a real doped crystal's gap, and only the hybrid has part of their exchange. The absorption edge is the lowest vertical transition that the carriers don't block, whether or not it's allowed, with no excitons or band tails. The band that holds no carriers is taken to shift as its edge does. The array folds host states near the valence edge onto each other, and the dopant's self-consistent potential mixes them. The scattering potential is the root-mean-square matrix element between those that first become nearly level, about 0.30 eV from the edge and 0.52 Å⁻¹ apart, times the cell's volume. Where a second band is nearly level at the same wavevector, the mean includes the element with it too, which may be zero by symmetry. In the Born approximation the rate of scattering between them goes as its square. It isn't a mobility, and says nothing of scattering between other states. It's left out where the dopant mixes them strongly with further levels.", "known_error": "The masses missed our check against measured plasma energies: for 10 pairs of host and dopant, HSE06's median error was 32%, and the meta-GGAs' 19 to 34%. In HSE06, Mo in In₂O₃ got no mass, and counts as a miss. P in Ge was within 1%, Sn in In₂O₃ about 10% too light, C in GaAs 45% too heavy, and Nb in SrTiO₃ 65% too light. Two labs' masses for Al in ZnO themselves differ by a factor of 1.8. The rise of the absorption edge, or of the Fermi level over the valence edge, missed our check: for 10 donors in oxides and GaN, HSE06's was always above the measured one, by a median of 0.24 eV, or 82%, and the meta-GGAs' by 0.23 to 0.29 eV. It had the right order in 39 of the 41 pairs of one lab's samples that differ by over 0.05 eV. The gap's narrowing by carriers missed our check: for Si in β-Ga₂O₃ and Zn in GaAs, HSE06 gave only about 12% of that inferred from measurements, and the meta-GGAs about 5%. In our tests on F in ZnO and Al in Si, a cutoff of 620 eV with finer grids moved the meta-GGAs' change of gap, Fermi level and mass by at most 1%. For Al in 54 atoms of Si, a finer k-mesh moved HSE06's by 3%, 1% and under 1%. The array's shape matters. For 147 dopants in two shapes of cell, scaled to one concentration, r²SCAN's change of gap differed by a median of 0.012 eV (28% of it), and for one in ten by over 0.04 eV, or more than its own size. Between two shapes of cell, for 120 donors and acceptors in r²SCAN, the dopant's effect on the Fermi level differed by a median of 0.006 eV (2% of its depth), and for one in ten by over 0.04 eV (9%). Its effect on the mass differed by under 4% of the mass for nine in ten. ", "r²SCAN, a meta-GGA": {"k_mesh": "5×5×5, through Γ", "spin": "It was run without spin.", "outcome": "Each dopant gives 1 free hole to the host's valence band, or 5.5×10²⁰ cm⁻³.", "gap_change_eV": -0.021, "conduction_edge": {"shift_eV": 0.071, "weight_kept_percent": 99, "on_the_dopant_percent": 0.7}, "valence_edge": {"shift_eV": 0.093, "weight_kept_percent": 97, "on_the_dopant_percent": 3.7}, "next_valleys": [{"band": "conduction", "at": "L", "from_the_edge_when_undoped_eV": 0.194, "change_eV": -0.02}, {"band": "conduction", "at": "0.81 of the way from Γ to X", "from_the_edge_when_undoped_eV": 0.557, "change_eV": -0.03}], "free_holes": {"with_the_dopant": {"fermi_level_below_the_valence_edge_eV": 0.247, "fermi_level_below_the_conduction_edge_eV": 0.731, "optical_mass_in_electron_masses": 0.311, "unscreened_plasma_energy_eV": 1.56}, "undoped_in_a_uniform_background": {"gap_change_eV": 0.001, "fermi_level_below_the_valence_edge_eV": 0.253, "absorption_edge's_rise_eV": 0.461, "optical_mass_in_electron_masses": 0.314, "unscreened_plasma_energy_eV": 1.55}, "undoped_with_rigid_bands": {"fermi_level_below_the_valence_edge_eV": 0.254, "absorption_edge's_rise_eV": 0.461, "optical_mass_in_electron_masses": 0.313, "unscreened_plasma_energy_eV": 1.56, "states_at_the_fermi_level_per_eV_cm3": 3.4e+21}, "rigid_bands'_change_with_spin_orbit_coupling": {"fermi_level's_depth_eV": 0.173, "optical_mass_percent": 29}}, "band_at_the_fermi_surface": {"slope_over_the_undoped_band's": 1.01, "at_each_pair_of_k_points": [1.01, 1.01, 1.0, 1.0], "with_only_the_seven_nearest_put_down_to_the_array": 0.99, "with_the_array's_own_slowing": 0.97, "weight_kept_percent": 93, "on_the_dopant_percent": 4.6, "mostly_in_its_shell": "p", "on_the_replaced_atom_when_undoped_percent": 2.4}, "scattering_potential_for_holes_eV_ang3": 72.0}, "TASK, a meta-GGA made for band gaps": {"k_mesh": "5×5×5, through Γ", "spin": "It was run without spin.", "outcome": "Each dopant gives 1 free hole to the host's valence band, or 5.5×10²⁰ cm⁻³.", "gap_change_eV": -0.027, "conduction_edge": {"shift_eV": 0.079, "weight_kept_percent": 99, "on_the_dopant_percent": 0.6}, "valence_edge": {"shift_eV": 0.106, "weight_kept_percent": 97, "on_the_dopant_percent": 3.9}, "next_valleys": [{"band": "conduction", "at": "L", "from_the_edge_when_undoped_eV": 0.225, "change_eV": -0.021}, {"band": "conduction", "at": "0.81 of the way from Γ to X", "from_the_edge_when_undoped_eV": 0.684, "change_eV": -0.034}], "free_holes": {"with_the_dopant": {"fermi_level_below_the_valence_edge_eV": 0.264, "fermi_level_below_the_conduction_edge_eV": 1.129, "optical_mass_in_electron_masses": 0.298, "unscreened_plasma_energy_eV": 1.59}, "undoped_in_a_uniform_background": {"gap_change_eV": 0.001, "fermi_level_below_the_valence_edge_eV": 0.272, "absorption_edge's_rise_eV": 0.476, "optical_mass_in_electron_masses": 0.301, "unscreened_plasma_energy_eV": 1.59}, "undoped_with_rigid_bands": {"fermi_level_below_the_valence_edge_eV": 0.272, "absorption_edge's_rise_eV": 0.476, "optical_mass_in_electron_masses": 0.3, "unscreened_plasma_energy_eV": 1.59, "states_at_the_fermi_level_per_eV_cm3": 3.2e+21}}, "band_at_the_fermi_surface": {"slope_over_the_undoped_band's": 1.01, "at_each_pair_of_k_points": [1.01, 1.01, 1.0, 1.0], "with_only_the_seven_nearest_put_down_to_the_array": 0.99, "with_the_array's_own_slowing": 0.97, "weight_kept_percent": 93, "on_the_dopant_percent": 4.9, "mostly_in_its_shell": "p", "on_the_replaced_atom_when_undoped_percent": 2.4}, "scattering_potential_for_holes_eV_ang3": 81.0}, "LAK, a meta-GGA made for gaps and bonding": {"k_mesh": "5×5×5, through Γ", "spin": "It was run without spin.", "outcome": "Each dopant gives 1 free hole to the host's valence band, or 5.5×10²⁰ cm⁻³.", "gap_change_eV": -0.033, "conduction_edge": {"shift_eV": 0.068, "weight_kept_percent": 99, "on_the_dopant_percent": 0.6, "split_between": [{"shift_eV": 0.044, "weight_percent": 88}, {"shift_eV": 0.255, "weight_percent": 11}]}, "valence_edge": {"shift_eV": 0.101, "weight_kept_percent": 97, "on_the_dopant_percent": 4.1}, "next_valleys": [{"band": "conduction", "at": "L", "from_the_edge_when_undoped_eV": 0.126, "change_eV": -0.016}, {"band": "conduction", "at": "0.81 of the way from Γ to X", "from_the_edge_when_undoped_eV": 0.455, "change_eV": -0.023}], "free_holes": {"with_the_dopant": {"fermi_level_below_the_valence_edge_eV": 0.247, "fermi_level_below_the_conduction_edge_eV": 0.976, "optical_mass_in_electron_masses": 0.316, "unscreened_plasma_energy_eV": 1.55}, "undoped_in_a_uniform_background": {"gap_change_eV": -0.005, "fermi_level_below_the_valence_edge_eV": 0.254, "absorption_edge's_rise_eV": 0.447, "optical_mass_in_electron_masses": 0.319, "unscreened_plasma_energy_eV": 1.54}, "undoped_with_rigid_bands": {"fermi_level_below_the_valence_edge_eV": 0.255, "absorption_edge's_rise_eV": 0.453, "optical_mass_in_electron_masses": 0.318, "unscreened_plasma_energy_eV": 1.54, "states_at_the_fermi_level_per_eV_cm3": 3.4e+21}}, "band_at_the_fermi_surface": {"slope_over_the_undoped_band's": 1.01, "at_each_pair_of_k_points": [1.01, 1.01, 1.0, 1.0], "with_only_the_seven_nearest_put_down_to_the_array": 0.99, "with_the_array's_own_slowing": 0.97, "weight_kept_percent": 92, "on_the_dopant_percent": 5.1, "mostly_in_its_shell": "p", "on_the_replaced_atom_when_undoped_percent": 2.4}, "scattering_potential_for_holes_eV_ang3": 77.0}, "no_result": {"HSE06": "It wasn't run in this cell."}}, "run_times": ["PBEsol relaxation of a doped cell in VASP, 6 runs (64 atoms): 122 to 291 s each on 16 vCPUs (AMD EPYC).", "r²SCAN relaxation of a doped cell in VASP, 2 runs (64 atoms): 1,087 to 4,865 s each on 32 vCPUs (AMD EPYC, Intel Xeon).", "r²SCAN bands of the doped cell in VASP (64 atoms): 1,007 s on 32 vCPUs (AMD EPYC).", "r²SCAN stress of the doped cell in VASP (64 atoms): 3,063 s on 32 vCPUs (AMD EPYC).", "r²SCAN stress of the undoped cell in VASP (64 atoms): 1,330 s on 32 vCPUs (Intel Xeon).", "r²SCAN bands of the undoped cell in VASP (64 atoms): 1,388 s on 32 vCPUs (AMD EPYC).", "r²SCAN bands of the undoped cell with carriers in a uniform background in VASP (64 atoms): 1,284 s on 32 vCPUs (AMD EPYC).", "TASK bands of the doped cell in VASP (64 atoms): 1,943 s on 32 vCPUs (Intel Xeon).", "TASK bands of the undoped cell in VASP (64 atoms): 1,499 s on 32 vCPUs (AMD EPYC).", "TASK bands of the undoped cell with carriers in a uniform background in VASP (64 atoms): 1,447 s on 32 vCPUs (AMD EPYC).", "LAK bands of the doped cell in VASP (64 atoms): 1,876 s on 32 vCPUs (Intel Xeon).", "LAK bands of the undoped cell in VASP (64 atoms): 1,318 s on 32 vCPUs (Intel Xeon).", "LAK bands of the undoped cell with carriers in a uniform background in VASP (64 atoms): 1,091 s on 32 vCPUs (AMD EPYC)."]}